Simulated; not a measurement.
{"formula": "MgNb2Rh3Sb3", "space_group": "Cc", "property": "effective masses", "method": {"name": "r²SCAN without spin–orbit coupling or phonons, as the bare bands' conductivity masses, averaged over each edge's carriers at 300 K", "program": "The DFT code and BoltzTraP2 26.3.1", "known_error": "We have no test on the edges of a gap that may lie between d levels, whose masses depend strongly on the functional."}, "notes": ["A carrier's mass is the harmonic mean over directions.", "The distance to the next band is the least at one k-point, among the states within 0.1 eV of the edge.", "Spin–orbit coupling on its heavy atoms can change the masses markedly.", "Coordinates of k are in the reciprocal axes of the conventional cell."], "caution": "The crystal's structure or ground state is in some doubt; see the notes after the results.", "structure": {"cell": {"a": 7.575, "b": 13.104, "c": 7.579, "beta": 109.57}, "sites": [["Mg", "4a", 0, 0.0849, 0], ["Nb", "4a", 0.002, 0.2508, 0.505], ["Nb", "4a", 0.0046, 0.4169, 0.0049], ["Rh", "4a", 0.3648, 0.4073, 0.1148], ["Rh", "4a", 0.3724, 0.2412, 0.6364], ["Rh", "4a", 0.3943, 0.0836, 0.1358], ["Sb", "4a", 0.2438, 0.0785, 0.7562], ["Sb", "4a", 0.2504, 0.2471, 0.2575], ["Sb", "4a", 0.2625, 0.4191, 0.7478]], "relaxed_in": "r²SCAN", "starting_structure": "a calculated one from the Open Quantum Materials Database"}, "values": {"electron_mass_mₑ": 0.73, "electron_masses_by_direction_mₑ": {"along b": 0.61, "at 10° from [101]": 0.66, "at 10° from [10−1]": 1.0}, "electron_density_of_states_mass_mₑ": 0.81, "effective_density_of_conduction_states_at_300_K_per_cm3": 1.8e+19, "conduction_bottom_at": "zone-boundary point k = (0, 1, 0)", "distance_to_the_next_conduction_band_eV": 0.39, "hole_mass_mₑ": 2.4, "hole_masses_by_direction_mₑ": {"at 7° from c": 0.96, "at 7° from the normal to the bc plane": 7.5, "along b": 9.9}, "hole_density_of_states_mass_mₑ": 5.6, "effective_density_of_valence_states_at_300_K_per_cm3": 3.4e+20, "valence_top_at": "near k = (0.5, 0.1, −0.03)", "distance_to_the_next_valence_band_eV": 0.06}, "ground_state": {"method": "r²SCAN", "program": "dft", "energy_above_hull_meV_per_atom": 0, "magnetic_order": "none"}, "notes_on_the_results": {"notes": ["The remaining notes are on the crystal's structure and ground state.", "Without spin–orbit coupling, a narrow gap in r²SCAN of a compound of Sb, Te, Hg or Tl can be too wide as well as too narrow."]}, "run_times": {"this_property": ["r²SCAN single point with band energies, 5 runs (18 atoms, 4×4×4 k-mesh): from 20 s (bands at 52 k-points) to 90 s (bands at 320 k-points) on 16 vCPUs (AMD EPYC), summing to 5.7 min.", "r²SCAN single point with band energies (18 atoms, 4×4×4 k-mesh, bands at 1 k-point): 30 s on 4 vCPUs (AMD EPYC).", "BoltzTraP2, band interpolation and Boltzmann transport (18 atoms, 7 bands, 559 irreducible k-points): 8 s on 4 vCPUs (AMD EPYC).", "Together these used 93 vCPU-minutes."]}}